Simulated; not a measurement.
{"formula": "Ta2VPd9", "space_group": "P4/mmm", "property": "magnetic ground state among collinear orders", "method": {"name": "r²SCAN", "program": "dft", "known_error": "On metals of V to Ni other than oxides and halides in our tests, it told rightly whether a magnet has a net moment or is an antiferromagnet in 82 of 96, made strong magnets' net moments 14% too large on average, and gave moments to 13 of 22 that have no magnetic order. Its competing phases and elements may have used any of our builds. Put on one zero, their energies agreed within 0.13 meV per atom in nine of ten, but about one magnetic run in fifty ended in another state."}, "notes": ["The moments are spins alone, and a site's is that within a sphere whose radius is about 0.4 of its atom's shortest bond.", "The values with spin–orbit coupling rest on a further run, with no atom moved and the spins started along c. All the others leave it out.", "Plain r²SCAN's moments in the antiferromagnetic metals that we tested were about right where the measured ones are large, but 1 to 2 μB too high where those are about 2 μB or less. Plain r²SCAN also gives moments, small or large, to many metals that have no magnetic order."], "caution": "Some of these results are doubtful; see the notes after them.", "values": {"magnetic_order": "antiferromagnetic", "kind_of_order_is_decided_in_this_method": true, "net_moment_μB_per_formula_unit": 0.0, "site_moments_μB": {"Ta": [0.12, -0.12], "V": [2.34, -2.34]}, "with_spin_orbit": {"sizes_of_spin_moments_μB": {"V": 2.34}}, "without_it_on_the_same_k_points": {"sizes_of_spin_moments_μB": {"V": 2.34}}, "list_of_orders": [{"order": "the ground state's order (spins opposed in all of the V–V pairs at 3.94 Å and all at 11.75 Å)", "energy_meV_per_magnetic_atom": -188}, {"order": "spins opposed in all of the V–V pairs at 3.94 Å and none at 11.75 Å", "energy_meV_per_magnetic_atom": -187}, {"order": "parallel spins", "energy_meV_per_magnetic_atom": 0}, {"order": "spins opposed in half of the V–V pairs at 3.94 Å and none at 11.75 Å", "energy_meV_per_magnetic_atom": 2.0}]}, "structure": {"cell": {"a": 3.936, "c": 11.751}, "sites": [["Ta", "2g", 0, 0, 0.3262], ["V", "1a", 0, 0, 0], ["Pd", "1c", 0.5, 0.5, 0], ["Pd", "2e", 0, 0.5, 0.5], ["Pd", "2h", 0.5, 0.5, 0.3369], ["Pd", "4i", 0, 0.5, 0.1703]], "relaxed_in": "r²SCAN", "starting_structure": "a calculated one from the Alexandria database"}, "ground_state": {"method": "r²SCAN", "program": "dft", "energy_above_hull_meV_per_atom": 41}, "notes_on_the_results": {"notes": ["By their coarse meshes of k-points, the list's energies can be several meV off.", "Spins are opposed in all of the V–V pairs at 3.94 Å and in none at 5.57 Å. The spins form alternating (111) layers, 2.7 Å apart.", "This is the lowest state found from seven collinear starts. The list's distances and energies, per V, are from rougher runs with fewer k-points, on the structure relaxed from parallel spins. With the two compared states relaxed and with the full k-points, this state lies 5.2 meV per V below parallel spins. The list leaves out further states, from +2.3 up.", "The list's differences are far larger than the final runs', so its states probably have other fillings of the orbitals, and those differences aren't couplings of the spins."]}}